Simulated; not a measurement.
{"formula": "Y4Zr3O12", "space_group": "P1", "property": "Bader charges", "method": {"name": "r²SCAN, with Bader's analysis of the density", "program": "our DFT code", "known_error": "In our tests on over 100 crystals, our DFT code's and VASP's mean charges of an element differed by 0.01 e in the median, and by about 0.3 e at most, in perchlorates, where our DFT code's match a calculation with all the electrons."}, "notes": ["A Bader charge is not an oxidation state: in a salt it's usually smaller, and in an alloy it also counts how the atoms share the space.", "Our own script averages the atoms' charges, and gives any maximum of the density on a bond between two like atoms of a non-metal or metalloid to those atoms.", "The remaining notes are on the crystal's structure and ground state.", "The gap in r²SCAN is typically 20 to 30% too narrow, by our tests."], "caution": "The crystal's structure or ground state is in some doubt; see the notes after the results.", "values": {"mean_charges_e": {"Y": 2.23, "Zr": 2.67, "O": -1.41}, "mean_basin_volumes_Å3": {"Y": 12.3, "Zr": 10.3, "O": 14.1}}, "structure": {"cell": {"a": 6.373, "b": 6.394, "c": 6.392, "alpha": 98.85, "beta": 99.26, "gamma": 99.69}, "sites": [["Y", "1a", 0, 0, 0], ["Y", "1a", 0.0912, 0.2527, 0.5551], ["Y", "1a", 0.3928, 0.7812, 0.7246], ["Y", "1a", 0.5581, 0.0796, 0.2558], ["Zr", "1a", 0.3122, 0.5295, 0.1651], ["Zr", "1a", 0.7021, 0.3934, 0.8627], ["Zr", "1a", 0.8401, 0.7004, 0.4696], ["O", "1a", 0.0188, 0.3544, 0.954], ["O", "1a", 0.106, 0.9509, 0.679], ["O", "1a", 0.1141, 0.5733, 0.4223], ["O", "1a", 0.2724, 0.2283, 0.2738], ["O", "1a", 0.2769, 0.8077, 0.0493], ["O", "1a", 0.3815, 0.4461, 0.8044], ["O", "1a", 0.5209, 0.783, 0.4239], ["O", "1a", 0.6262, 0.0795, 0.9188], ["O", "1a", 0.6447, 0.4837, 0.1815], ["O", "1a", 0.7534, 0.3165, 0.5493], ["O", "1a", 0.7715, 0.7043, 0.7838], ["O", "1a", 0.8764, 0.9546, 0.2981]], "relaxed_in": "r²SCAN", "starting_structure": "a calculated one from the Materials Project"}, "ground_state": {"method": "r²SCAN", "program": "our DFT code", "energy_above_hull_meV_per_atom": 7, "magnetic_order": "none"}, "notes_on_the_results": {"notes": ["The remaining notes are on the crystal's structure and ground state.", "The crystal lies 7 meV per atom above another structure of this formula, one from the Materials Project in space group P-1."]}, "run_times": {"this_property": ["Our DFT code, r²SCAN single point with Bader charges (19 atoms, 168 k-points): 22 s on 16 vCPUs (AMD EPYC)."]}}